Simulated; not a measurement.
{"formula": "Mg4Ag2Ga", "space_group": "R-3m", "property": "relaxed structure and formation energy", "method": {"name": "r²SCAN", "program": "dft", "known_error": "On alloys and other crystals with few anions or none in our tests, it missed measured formation enthalpies by 0.05 eV per atom and volumes by 1.5% on average. Its competing phases and elements may have used any of our builds. Put on one zero, their energies agreed within 0.13 meV per atom in nine of ten, but about one magnetic run in fifty ended in another state."}, "notes": ["A learned potential took the relaxation's first steps, and DFT finished it. No distortion of lower symmetry was looked for, except any that an order of spins or orbitals brings, so the crystal may be unstable against one.", "The hull is built from a list of measured and predicted phases of these elements, in the same method. Most of those were relaxed by a learned potential and then loosely by DFT, which in a few left the potential's cell as it was.", "In our tests the cohesive energies of 22 transition metals missed by 0.4 eV per atom on average, and a compound carries its elements' errors in proportion.", "The states at the Fermi level are averaged over about 0.1 eV.", "A label such as Mg1 counts that element's sites, in the structure's order.", "The formation energy is relative to hcp Mg, fcc Ag and α-Ga.", "Our list of phases has no other structure of this formula, so none was compared."], "values": {"formation_energy_eV_per_atom": -0.106, "energy_above_hull_meV_per_atom": 81, "cohesive_energy_eV_per_atom": 2.31, "band_gap_eV": 0.0, "states_at_fermi_level_per_eV_per_atom": 0.33, "unenhanced_sommerfeld_coefficient_mJ_per_K2_per_mol_of_atoms": 0.77, "density_g_per_cm3": 4.53, "volume_Å3_per_atom": 20.03, "magnetic_order": "none", "dimensions_of_bonding": 3, "is_polar": false, "nearest_neighbours_Å": {"Mg–Ag": 2.78, "Mg–Ga": 2.87}, "neighbours": {"Mg1": "4 Ag (1 at 2.78 and 3 at 2.87 Å), 1 Ga at 2.92 Å and 6 Mg (3 at 3.18 and 3 at 3.26 Å)", "Mg2": "4 Ag (3 at 2.79 and 1 at 2.92 Å), 3 Ga at 2.87 Å and 3 Mg at 3.26 Å", "Ag": "8 Mg at 2.78 to 2.92 Å and 3 Ga at 3.26 Å", "Ga": "8 Mg (6 at 2.87 and 2 at 2.92 Å) and 6 Ag at 3.26 Å"}, "lowest_mixture_of_other_formulas": [{"formula": "MgAg", "space_group": "Pm-3m", "share_of_atoms": 0.571, "formation_energy_eV_per_atom": -0.211, "structure_is_from": "the Materials Project"}, {"formula": "Mg2Ga", "space_group": "P-62c", "share_of_atoms": 0.429, "formation_energy_eV_per_atom": -0.154, "structure_is_from": "the Materials Project"}], "energy_above_that_mixture_meV_per_atom": 81}, "structure": {"cell": {"a": 4.625, "c": 22.706}, "sites": [["Mg", "6c", 0, 0, 0.1288], ["Mg", "6c", 0, 0, 0.3799], ["Ag", "6c", 0, 0, 0.2512], ["Ga", "3a", 0, 0, 0]], "relaxed_in": "r²SCAN", "before_relaxation": {"source": "a calculated one from the Alexandria database", "space_group": "R-3m", "cell": {"a": 4.664, "c": 22.856}, "sites": [["Mg", "6c", 0, 0, 0.1292], ["Mg", "6c", 0, 0, 0.3803], ["Ag", "6c", 0, 0, 0.2514], ["Ga", "3a", 0, 0, 0]]}}, "notes_on_the_results": {"notes": ["No moments survive from a start with parallel spins."]}, "run_times": {"relaxation_and_ground_state": ["The learned potential PET-MAD, first guess at the structure, which DFT may not use (7 atoms): 12 s on 4 vCPUs (AMD EPYC).", "r²SCAN single point, 4 runs (7 atoms): from 11 s (64 k-points, spin-polarised) to 26 s (784 k-points) on 4 vCPUs (Intel Xeon), summing to 71 s.", "r²SCAN relaxation (7 atoms, 256 k-points, 5 steps): 27 s on 4 vCPUs (Intel Xeon).", "r²SCAN single point with band energies (7 atoms, 392 k-points, bands at 154 k-points): 33 s on 4 vCPUs (Intel Xeon).", "Together these used 9.5 vCPU-minutes."]}}